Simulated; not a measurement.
{"formula": "FeB", "space_group": "Pnma", "property": "relaxed structure and ground state", "method": {"name": "optB86b-vdW", "program": "VASP 6.6.1", "in_general": "The crystal is relaxed with density functional theory in VASP, a plane-wave PAW code, using optB86b-vdW, a nonlocal van der Waals functional, with spin. DFT starts from a learned potential's guess (PET-MAD or PET-OMat) where that lies near the starting structure, and from the starting structure too where the guess goes far. A few collinear magnetic orders are tried wherever a moment survives, and the relaxation keeps the starting symmetry unless such an order lowers it. All this is at 0 K, for perfectly ordered crystals, without zero-point energy, spin–orbit coupling or a Hubbard U. VASP gives the energies, forces and stresses, and our own optimiser moves the atoms and the cell, with the stress corrected for the finite cutoff.", "caveats": ["This functional's exchange is a GGA's, which makes a magnetic insulator's gap far too narrow, or closes it. In our test rev-vdW-DF2 gave NiCl₂ 1.0 eV, where HSE06 gave 4.2."]}, "notes": ["This functional's exchange is a GGA's, which makes a magnetic insulator's gap far too narrow, or closes it. In our test rev-vdW-DF2 gave NiCl₂ 1.0 eV, where HSE06 gave 4.2."], "values": {"volume_Å3_per_atom": 7.87, "density_g_per_cm3": 7.03, "band_gap_eV": 0.0, "magnetic_order": "ferromagnetic", "net_spin_moment_μB_per_formula_unit": 1.15, "largest_atomic_spin_moment_μB": 1.18}, "structure": {"cell": {"a": 5.389, "b": 2.938, "c": 3.977}, "sites": [["Fe", "4c", 0.1778, 0.25, 0.1201], ["B", "4c", 0.035, 0.25, 0.6202]], "relaxed_in": "optB86b-vdW", "starting_structure": "a measured one from the Crystallography Open Database", "before_relaxation": {"space_group": "Pnma", "cell": {"a": 5.502, "b": 2.948, "c": 4.06}, "sites": [["Fe", "4c", 0.1771, 0.25, 0.1199], ["B", "4c", 0.0363, 0.25, 0.6141]]}}, "measured": ["Measured at 300 K: a = 5.502 Å, b = 2.948 Å and c = 4.060 Å (Bocarsly et al., Chemistry of Materials, 2019; COD 4003012). The relaxed volume is 4.4% smaller. In the measured cell, the relaxed fractional coordinates put every atom within 0.03 Å of its measured place."], "notes_on_the_results": {"notes": ["Relaxed FeB: space group Pnma, 8 atoms in the primitive cell, 7.87 Å³ per atom, 7.03 g/cm³", "Neighbours: Fe has 7 B (6 at 2.13 and 1 at 2.15 Å) and 10 Fe at 2.59 to 2.94 Å. B has 2 B at 1.79 Å (110° apart) and 7 Fe (6 at 2.13 and 1 at 2.15 Å).", "Elemental Fe couldn't be calculated in optB86b-vdW, so there is no formation energy.", "Magnetism: ferromagnetic, with a net moment of 1.15 μB per formula unit (μ₀M = 0.852 T). The moments within atomic spheres, whose radii are about 0.4 of each atom's shortest bond and so grow with it, are Fe 1.18, B −0.04 μB.", "This is the lowest state found from 19 collinear starts. On the structure relaxed from parallel spins, rougher runs with fewer k-points give the states these energies in meV per Fe, by the share of Fe–Fe pairs that are opposed: parallel, 0; 1/3 at 2.59 Å and half at 2.89 Å, +37; 5/12 at 2.59 Å and 1/4 at 2.89 Å, +46; 1/3 at 2.59 Å and all at 2.89 Å, +62; all at 2.59 Å and none at 2.89 Å, +63. With each relaxed and with the full k-points, the best other state lies 24 meV per Fe higher. The list leaves out further states, from +80 up.", "Band gap (optB86b-vdW): none, so it is a metal. The density of states at the Fermi level, averaged over about 0.1 eV, is 0.83 per eV per atom. Its spin polarisation is 76%, in favour of the minority spin."]}, "run_times": {"this_calculation": ["VASP, optB86b-vdW single point, 17 runs (8 atoms): from 33 s (360 k-points, light settings) to 2.1 min (704 k-points, spin-polarised) on 16 vCPUs, summing to 19 min.", "VASP, optB86b-vdW single point, 12 runs (spin-polarised): from 2.7 min (16 atoms, 180 k-points, light settings) to 23 min (32 atoms, 192 k-points) on 32 vCPUs, summing to 82 min.", "The learned potential PET-OMat, finite-difference Hessian to precondition DFT's relaxation, 7 runs: from 8 s (16 atoms) to 16 s (32 atoms) on 4 vCPUs (AMD EPYC), summing to 84 s.", "VASP, optB86b-vdW relaxation, 2 runs (8 atoms): 4.2 min (280 k-points, spin-polarised, 4 steps) and 4.3 min (320 k-points, 7 steps) on 16 vCPUs (AMD EPYC).", "VASP, optB86b-vdW relaxation, 5 runs: from 5.3 min (16 atoms, 168 k-points, 4 steps) to 64 min (32 atoms, 84 k-points, spin-polarised, 5 steps) on 32 vCPUs, summing to 2.3 h.", "VASP, optB86b-vdW single point with band energies (8 atoms, 704 k-points, bands at 310 k-points, spin-polarised): 3.7 min on 16 vCPUs (Intel Xeon).", "Together these used 125 vCPU-hours."]}}